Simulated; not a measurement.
{"material": "amorphous SiO₂/largely crystalline HfO₂ with an oxide layer of Pm, at 10.9×10¹⁴ cations/cm²", "family": "thinner and thicker dipole layers between amorphous silica and largely crystalline hafnia", "design": {"dopant": "Pm", "codopant": null, "share": 50, "cations": 12}, "added_cations_1e14_per_cm2": {"Pm": 10.88}, "method": "Learned potentials made this structure. NEP89 quenched the two films, and PET-MAD relaxed them, and then, with every mass set to 25 u, melted the middle of the stack at 5000 K, held it at 3200 K for 4.5 ps, cooled it to 1400 K in 9 ps and then to 100 K, and relaxed it. r²SCAN in our DFT code at 500 eV (PAW, Γ point, dipole correction) then relaxed it for up to 12 steps, towards 0.12 eV/Å. Atoms tagged 0 stayed where the potentials put them, and those tagged 2 moved as one body. The undoped stacks' and crystalline oxides' values were calculated beforehand in our DFT code, with the same PAW files. A threshold shift is the vacuum step of a blank, which is the same stack with a layer of HfO₂, less this stack's. The learned potential is poor for open 4f shells, so it melted La in place of Pm, and only the DFT relaxation tells the two apart. There Pm is trivalent, with its 4f electrons held in the core, so their levels are left out of the gap. The blank's layer has as many cations as this one. What HSE06 adds to the blank is taken from a blank with eight. No cell was tested for whether bonds still join the silica to the hafnia.", "check_against_measurements": "At this dose the method failed its check. With La, Al and Y, mean shifts from the blank were 0.37 V off, where predicting no shift gives 0.29, though the three came out in the measured order. From the stack with no layer, which wasn't the check's zero, they were 0.20 V off. The measured values were interpolated or scaled from other doses, and the other elements and quantities are unchecked at this one. No measured shift was compared for Pm.", "limits": "There is no silicon channel, gate metal or fixed charge, and the layer was put at the interface by hand. The potentials have no explicit long-range electrostatics. PET-MAD's energies favour large dipoles more than r²SCAN's do, so it probably exaggerates differences between layers. The slab's free faces can set its gap. The melt's height is fixed by an assumed volume for each oxide, which the added thickness mostly repeats.", "note": "This is one small glass. Its step scatters from glass to glass by 0.6 to 1.2 V, depending on the layer, so only the mean of many is a prediction. A state's shares are as our DFT code divides it among the atoms, and another division would give other shares.", "caution": "Some of these results are doubtful; see the notes after them.", "zero_of_the_shifts": "The blank only adds HfO₂ to HfO₂, which should shift nothing, yet its vacuum step lies 0.41 ± 0.05 V from that of the stack with no layer, for an unknown cause. So the zero of these shifts is unsure by about that much, and those from the blank were mostly more negative than the measured ones.", "threshold_shift_of_all_cells_V": {"mean": -0.833, "standard_error": 0.078, "cells": 128, "mean_from_the_stack_with_no_layer": -0.423}, "r2SCAN": {"vacuum_step_hafnia_less_silica_eV": -1.935, "slab_gap_eV": 3.799, "highest_filled_state_shares": {"O": 0.94, "Si": 0.0, "Hf": 0.02, "Pm": 0.03}, "lowest_empty_state_shares": {"O": 0.42, "Si": 0.0, "Hf": 0.54, "Pm": 0.04}, "threshold_shift_V": 0.248, "largest_force_left_eV_per_angstrom": 0.171, "dopants": {"Pm": {"effective_coordination_number": 5.92, "oxygen_bond_angstrom": 2.413, "share_of_its_oxygens_on_Si": 0.38, "share_of_its_oxygens_on_Hf": 0.66}}, "Si_O_Si_bridges": 39, "oxygens_on_one_Si": 18, "O_O_bonds": 0}, "structure_from_the_learned_potentials": {"cell_angstrom": [10.5, 10.5, 31.0], "elements": "O O O O O Si O Si O O O O Si O Si O Si O Si O O O O Si O Si Si Si O Si O O O Si O Si Si O Si Si O O Si O O Si O Si O O O O O O O Si Si O O O O Si O O O O O O Si O O Si O Hf O O O O Hf Hf O O Hf O O Hf O O Hf O Hf O O O O O Hf O Hf O O O O O O O Hf O O O Hf Hf Hf O O Hf O Hf Hf O O O Hf Hf Hf O O O O O O Hf Hf Hf O O Hf O O O O O O Hf Pm O O Pm Pm Pm O Pm Pm O O Pm O Pm O O O O O O Pm O O Pm Pm O O Pm O O", "tags": "000101110101011001100000000101101110000000101101110011000101111110111101122221211211221121212222121122221221211221121212221111222112111211111212111111111111111111111111111111", "positions_angstrom": [[1.98, 3.914, 8.003], [7.871, 2.614, 8.121], [5.545, 5.747, 6.625], [4.428, 7.569, 9.973], [4.013, 0.08, 6.045], [5.097, 0.948, 16.143], [6.265, 5.324, 10.438], [0.958, 5.783, 11.517], [9.98, 6.447, 5.243], [10.35, 2.517, 12.084], [4.756, 4.007, 8.392], [6.761, 1.038, 11.89], [0.583, 4.335, 8.732], [6.476, 9.195, 10.441], [3.42, 10.292, 12.264], [0.914, 9.46, 8.982], [7.845, 2.907, 6.506], [1.386, 4.612, 12.597], [2.023, 0.049, 9.581], [8.814, 4.104, 5.984], [8.344, 1.584, 5.67], [6.611, 7.559, 8.302], [1.002, 4.284, 5.589], [5.262, 9.753, 6.661], [1.362, 9.98, 6.468], [8.335, 0.04, 6.193], [10.143, 5.045, 6.083], [10.446, 1.076, 11.321], [5.351, 8.254, 6.037], [6.783, 6.732, 16.399], [6.584, 1.588, 15.966], [2.798, 0.661, 8.296], [6.962, 5.25, 17.034], [6.49, 9.916, 11.918], [2.502, 9.476, 16.825], [9.176, 7.733, 5.881], [5.084, 4.227, 6.823], [10.095, 8.07, 7.178], [2.203, 3.553, 6.415], [0.196, 9.522, 7.534], [6.27, 3.27, 6.255], [4.989, 9.603, 8.248], [6.638, 2.627, 11.545], [9.394, 0.018, 7.448], [9.205, 1.023, 10.222], [5.078, 4.325, 9.948], [2.123, 1.965, 6.11], [3.824, 6.588, 11.139], [0.092, 10.36, 12.349], [8.102, 7.62, 16.823], [6.756, 10.362, 6.532], [8.835, 9.25, 5.264], [2.214, 6.87, 11.502], [2.646, 9.283, 13.321], [10.26, 2.956, 8.905], [2.582, 0.539, 6.697], [6.294, 7.138, 6.754], [3.029, 9.941, 10.711], [7.734, 7.048, 6.074], [4.699, 6.671, 12.517], [1.297, 2.826, 14.369], [0.323, 3.522, 13.249], [9.62, 4.114, 14.141], [10.113, 6.484, 12.044], [1.263, 1.214, 10.372], [10.331, 5.324, 7.686], [5.291, 2.847, 10.632], [3.745, 5.033, 10.619], [8.807, 2.415, 9.45], [7.938, 3.135, 10.656], [3.7, 4.014, 6.006], [5.612, 8.471, 9.27], [5.177, 9.886, 15.69], [1.863, 7.328, 24.229], [5.361, 0.645, 25.757], [0.113, 0.958, 23.931], [5.36, 3.452, 25.695], [2.003, 2.224, 21.954], [8.864, 2.078, 24.224], [7.472, 8.475, 18.663], [0.863, 6.903, 17.814], [1.861, 0.645, 25.752], [1.847, 6.446, 19.558], [9.362, 1.254, 14.718], [5.364, 8.705, 25.703], [5.364, 7.329, 24.234], [1.398, 8.467, 19.825], [3.482, 9.986, 21.023], [3.614, 9.994, 25.329], [1.873, 7.509, 22.12], [0.114, 9.996, 25.327], [1.742, 0.694, 19.15], [3.612, 0.96, 23.937], [8.863, 5.893, 25.754], [5.358, 5.892, 25.757], [7.117, 8.737, 23.752], [3.793, 3.549, 21.543], [0.112, 6.212, 23.935], [1.715, 0.446, 21.025], [5.349, 2.23, 22.092], [1.861, 5.892, 25.75], [3.612, 6.212, 23.934], [1.859, 3.452, 25.69], [7.112, 6.213, 23.942], [3.895, 3.213, 19.646], [3.606, 3.482, 23.74], [0.11, 4.741, 25.319], [5.501, 7.389, 22.148], [0.112, 8.732, 23.749], [7.913, 10.297, 17.732], [0.2, 4.264, 21.492], [3.609, 4.742, 25.321], [5.361, 2.078, 24.228], [8.646, 1.965, 22.136], [2.779, 5.249, 18.162], [7.114, 9.995, 25.333], [0.708, 1.535, 16.735], [1.861, 2.077, 24.221], [7.121, 6.181, 21.557], [1.866, 8.703, 25.698], [8.861, 3.454, 25.693], [0.108, 3.483, 23.736], [1.795, 5.724, 16.352], [7.116, 1.66, 18.111], [10.478, 8.15, 21.34], [0.029, 6.108, 20.526], [7.111, 3.486, 23.742], [7.113, 0.963, 23.943], [8.864, 8.704, 25.706], [5.067, 1.028, 17.826], [6.132, 9.189, 19.88], [7.111, 4.743, 25.326], [7.104, 2.972, 21.276], [3.723, 8.154, 21.619], [8.678, 7.478, 22.124], [8.867, 0.646, 25.754], [9.865, 2.781, 15.792], [10.454, 10.154, 21.461], [5.613, 4.741, 21.319], [2.167, 4.858, 21.2], [7.228, 6.507, 19.616], [3.621, 8.736, 23.747], [0.111, 3.443, 19.772], [8.864, 7.331, 24.234], [8.922, 4.867, 18.509], [7.463, 9.149, 12.937], [1.894, 7.108, 14.929], [0.388, 9.324, 17.701], [1.607, 0.522, 14.85], [4.066, 9.444, 18.446], [9.103, 8.664, 19.757], [0.427, 8.261, 13.358], [7.794, 10.184, 21.607], [3.768, 7.163, 19.864], [3.158, 1.271, 12.819], [3.746, 3.418, 13.817], [5.597, 7.46, 17.362], [5.191, 5.177, 18.72], [10.294, 9.267, 15.359], [6.978, 3.552, 19.238], [0.41, 4.342, 16.812], [0.797, 5.113, 10.087], [8.49, 4.632, 21.433], [4.954, 9.763, 12.499], [7.055, 5.851, 12.479], [3.393, 4.838, 15.504], [6.407, 6.779, 14.823], [7.999, 10.079, 15.13], [4.172, 7.925, 14.625], [3.831, 1.764, 15.551], [6.405, 3.626, 12.822], [1.97, 2.808, 18.215], [8.645, 2.776, 17.373], [7.193, 1.24, 20.113]]}, "structure_after_r2SCAN": {"cell_angstrom": [10.5, 10.5, 31.0], "elements": "O O O O O Si O Si O O O O Si O Si O Si O Si O O O O Si O Si Si Si O Si O O O Si O Si Si O Si Si O O Si O O Si O Si O O O O O O O Si Si O O O O Si O O O O O O Si O O Si O Hf O O O O Hf Hf O O Hf O O Hf O O Hf O Hf O O O O O Hf O Hf O O O O O O O Hf O O O Hf Hf Hf O O Hf O Hf Hf O O O Hf Hf Hf O O O O O O Hf Hf Hf O O Hf O O O O O O Hf Pm O O Pm Pm Pm O Pm Pm O O Pm O Pm O O O O O O Pm O O Pm Pm O O Pm O O", "tags": "000101110101011001100000000101101110000000101101110011000101111110111101122221211211221121212222121122221221211221121212221111222112111211111212111111111111111111111111111111", "positions_angstrom": [[1.98, 3.914, 8.003], [7.871, 2.614, 8.121], [5.545, 5.747, 6.625], [4.435, 7.552, 9.884], [4.013, 0.08, 6.045], [5.215, 0.932, 15.828], [6.265, 5.292, 10.369], [1.01, 5.88, 11.445], [9.98, 6.447, 5.243], [10.395, 2.595, 11.896], [4.756, 4.007, 8.392], [6.751, 1.032, 11.844], [0.583, 4.335, 8.732], [6.499, 9.188, 10.412], [3.47, 10.315, 12.151], [0.914, 9.46, 8.982], [7.845, 2.907, 6.506], [1.501, 4.672, 12.45], [2.035, 0.031, 9.556], [8.814, 4.104, 5.984], [8.344, 1.584, 5.67], [6.611, 7.559, 8.302], [1.002, 4.284, 5.589], [5.262, 9.753, 6.661], [1.362, 9.98, 6.468], [8.335, 0.04, 6.193], [10.143, 5.045, 6.083], [10.484, 1.096, 11.26], [5.351, 8.254, 6.037], [6.645, 6.765, 16.017], [6.708, 1.548, 15.621], [2.798, 0.661, 8.296], [6.992, 5.356, 16.725], [6.524, 9.912, 11.878], [2.642, 9.704, 16.452], [9.176, 7.733, 5.881], [5.084, 4.227, 6.823], [10.095, 8.07, 7.178], [2.203, 3.553, 6.415], [0.196, 9.522, 7.534], [6.27, 3.27, 6.255], [4.989, 9.603, 8.248], [6.617, 2.61, 11.507], [9.394, 0.018, 7.448], [9.216, 1.004, 10.197], [5.069, 4.306, 9.934], [2.123, 1.965, 6.11], [3.846, 6.589, 11.051], [0.201, 10.419, 12.325], [7.818, 7.858, 16.377], [6.756, 10.362, 6.532], [8.835, 9.25, 5.264], [2.257, 6.957, 11.385], [2.676, 9.361, 13.227], [10.26, 2.956, 8.905], [2.582, 0.539, 6.697], [6.294, 7.138, 6.754], [3.081, 9.901, 10.627], [7.734, 7.048, 6.074], [4.737, 6.673, 12.403], [1.372, 2.853, 14.133], [0.414, 3.589, 13.036], [9.708, 4.203, 13.907], [10.21, 6.6, 12.039], [1.3, 1.216, 10.32], [10.331, 5.324, 7.686], [5.271, 2.818, 10.599], [3.738, 5.014, 10.6], [8.81, 2.41, 9.447], [7.932, 3.123, 10.655], [3.7, 4.014, 6.006], [5.623, 8.474, 9.247], [5.318, 9.826, 15.522], [2.089, 7.461, 23.744], [5.586, 0.778, 25.271], [0.338, 1.091, 23.445], [5.585, 3.585, 25.209], [2.259, 2.275, 21.501], [9.09, 2.21, 23.739], [7.783, 8.635, 18.287], [1.123, 7.177, 17.445], [2.086, 0.778, 25.266], [2.026, 6.635, 19.156], [9.451, 1.336, 14.455], [5.59, 8.838, 25.217], [5.59, 7.462, 23.748], [1.627, 8.729, 19.476], [3.742, 10.143, 20.474], [3.84, 10.126, 24.843], [2.131, 7.648, 21.645], [0.34, 10.128, 24.841], [1.755, 0.933, 18.768], [3.838, 1.092, 23.451], [9.089, 6.025, 25.269], [5.584, 6.024, 25.271], [7.343, 8.87, 23.266], [3.942, 3.635, 21.057], [0.338, 6.344, 23.449], [1.916, 0.499, 20.561], [5.533, 2.367, 21.633], [2.087, 6.024, 25.264], [3.838, 6.345, 23.449], [2.085, 3.585, 25.204], [7.338, 6.346, 23.456], [4.033, 3.336, 19.162], [3.832, 3.614, 23.254], [0.336, 4.874, 24.833], [5.726, 7.545, 21.67], [0.338, 8.865, 23.263], [8.228, 10.446, 17.374], [0.361, 4.426, 21.039], [3.834, 4.875, 24.835], [5.587, 2.21, 23.742], [8.885, 2.108, 21.667], [2.874, 5.337, 17.857], [7.34, 10.128, 24.847], [0.819, 1.628, 16.456], [2.087, 2.21, 23.735], [7.293, 6.329, 21.05], [2.092, 8.836, 25.212], [9.087, 3.586, 25.208], [0.333, 3.616, 23.25], [1.885, 5.792, 16.053], [7.216, 1.708, 17.75], [10.701, 8.292, 20.952], [0.221, 6.284, 20.118], [7.336, 3.619, 23.256], [7.339, 1.095, 23.457], [9.09, 8.837, 25.221], [5.195, 1.016, 17.505], [6.384, 9.27, 19.408], [7.337, 4.875, 24.84], [7.27, 3.081, 20.836], [3.972, 8.342, 21.112], [8.872, 7.616, 21.654], [9.093, 0.779, 25.268], [9.967, 2.839, 15.513], [10.605, 10.304, 21.083], [5.77, 4.896, 20.829], [2.331, 4.96, 20.792], [7.428, 6.64, 19.116], [3.847, 8.868, 23.261], [0.262, 3.595, 19.333], [9.09, 7.464, 23.749], [8.939, 4.856, 18.16], [7.515, 9.198, 12.901], [2.096, 7.12, 14.601], [0.633, 9.632, 17.416], [1.678, 0.608, 14.58], [4.322, 9.36, 17.859], [9.382, 8.856, 19.371], [0.581, 8.316, 13.252], [8.17, 10.356, 21.166], [3.991, 7.295, 19.389], [3.196, 1.314, 12.612], [3.771, 3.383, 13.566], [5.232, 7.296, 16.739], [5.261, 5.268, 18.349], [10.414, 9.344, 15.177], [7.032, 3.615, 18.831], [0.414, 4.504, 16.576], [0.757, 5.183, 10.046], [8.653, 4.766, 20.884], [4.982, 9.737, 12.457], [7.037, 5.747, 12.393], [3.343, 4.634, 15.339], [6.38, 6.699, 14.434], [8.167, 10.135, 14.928], [4.265, 7.995, 14.334], [3.967, 1.72, 15.185], [6.32, 3.601, 12.784], [2.027, 2.997, 17.847], [8.697, 2.88, 17.04], [7.389, 1.325, 19.743]]}, "notes_on_the_results": {"known_limit": "Where our DFT code holds a lanthanide's 4f shell in the core, it uses pslibrary's PAW files with an added f projector. That projector was set by agreement with VASP, so a repeat in VASP isn't wholly independent. "}, "run_times": ["melt and quench of 2 cells with the learned potential PET-MAD, 64 runs (174 atoms): 4,081 to 6,000 s each on 4 vCPUs (AMD EPYC).", "r²SCAN relaxation in our DFT code, 128 runs (174 atoms): 169 to 997 s each on 16 vCPUs (AMD EPYC, Intel Xeon).", "HSE06 single point in our DFT code, 4 runs (174 atoms): 548 to 1,548 s each on 16 vCPUs (AMD EPYC, Intel Xeon)."]}